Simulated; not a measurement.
{"formula": "LiAl3", "space_group": "Pm-3m", "property": "the elastic constants, and the bulk, shear and Young's moduli", "method": {"name": "small strains, starting from the crystal as relaxed in optB86b-vdW", "program": "VASP 6.6.1", "run_in": "optB86b-vdW", "as_run": ["VASP strained the relaxed crystal, in optB86b-vdW."], "in_general": "The cell is strained slightly along each independent direction, its atoms are relaxed, and the elastic constants are read from the stresses, in the ground state's own method and magnetic order. The moduli are Hill's means for a dense polycrystal at 0 K. They say how a perfect crystal gives at first, and nothing of when it yields or breaks. Our DFT code, VASP or ABINIT gives the forces and stresses, and our own scripts fit the constants to them. Outside our DFT code they also relax the atoms, and they correct VASP's stress for its cutoff."}, "notes": ["VASP strained the relaxed crystal, in optB86b-vdW."], "structure": {"cell": {"a": 4.019}, "sites": [["Li", "1a", 0, 0, 0], ["Al", "3c", 0, 0.5, 0.5]], "relaxed_in": "optB86b-vdW", "starting_structure": "a calculated one from the Materials Project"}, "values": {"bulk_modulus_in_GPa": 64, "shear_modulus_in_GPa": 43, "Young's_modulus_in_GPa": 106}, "notes_on_the_results": {"notes": ["Elastic constants in GPa (atoms relaxed under strains of about 2%): C₁₁ = 134, C₁₂ = 29.5, C₄₄ = 38.5.", "A polycrystal, by Hill's mean: bulk modulus 64.3 GPa, shear modulus 43.5 GPa, Young's modulus 106 GPa, Poisson's ratio 0.22."]}, "run_times": {"this_calculation": ["The learned potential PET-OMat, finite-difference Hessian to precondition DFT's relaxation, 2 runs (4 atoms): 1 s each on 4 vCPUs (AMD EPYC).", "VASP, optB86b-vdW relaxation in a fixed cell for the elastic constants, 2 runs (4 atoms, 18×18×18 k-mesh, 1 step): 40 to 57 s each on 16 vCPUs.", "Together these used 26 vCPU-minutes."]}}